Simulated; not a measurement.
{"material": "amorphous Ge₄₀Sb₂₉Se₃₁", "nominal_atomic_percent": {"Ge": 40.0, "Sb": 29.0, "Se": 31.0}, "how_its_cells_were_made": "A learned potential (a NEP) cooled 6 melts of about 100 atoms (starting temperature 1200 K) at 0.7 K/ps, under 0.3 GPa, and another, PET-MAD, annealed them. VASP, in r²SCAN+rVV10 without spin, then relaxed each glass's atoms and volume at 0 K. The melts were cooled under a load, which was chosen to bring six trial glasses near their measured densities. So fast a quench leaves more disorder than a real glass has, and the composition may really crystallise or unmix.", "cell": "Number 3 of 6. One cell's values scatter about the glass's.", "atoms_in_the_cell": {"Ge": 39, "Sb": 28, "Se": 30}, "structure": {"method": "A learned potential's quench, last relaxed in r²SCAN+rVV10 by our DFT code.", "cubic_cell_side_angstrom": 13.871, "positions_angstrom": {"Ge": [[7.08, 9.05, 13.5], [4.23, 12.18, 6.7], [2.28, 2.56, 12.49], [1.6, 8.42, 5.52], [1.42, 13.18, 9.19], [0.22, 13.53, 11.3], [11.38, 6.45, 8.37], [8.38, 4.85, 11.02], [0.34, 1.36, 1.95], [12.16, 8.7, 7.46], [10.58, 1.42, 6.6], [12.26, 7.23, 4.41], [5.44, 7.9, 7.04], [5.33, 10.1, 5.9], [6.0, 4.29, 6.57], [11.36, 2.62, 4.38], [12.63, 1.31, 8.14], [1.44, 3.26, 0.86], [7.75, 12.8, 4.66], [0.35, 10.27, 13.16], [2.8, 5.18, 8.16], [11.69, 3.49, 1.69], [3.51, 3.78, 2.22], [1.8, 13.43, 1.22], [12.75, 4.94, 5.35], [4.7, 3.28, 12.52], [10.65, 9.19, 13.09], [1.66, 2.65, 5.52], [5.74, 2.23, 5.22], [2.74, 6.2, 5.84], [4.22, 8.44, 9.23], [10.26, 8.4, 10.77], [3.58, 2.03, 4.04], [8.22, 5.18, 7.15], [9.47, 3.58, 0.36], [4.56, 6.14, 1.51], [7.0, 2.66, 11.28], [8.0, 7.26, 10.34], [6.02, 8.47, 11.27]], "Sb": [[2.26, 12.14, 4.84], [13.65, 1.05, 4.51], [8.65, 11.33, 8.05], [5.56, 12.6, 10.46], [0.28, 3.69, 11.07], [12.25, 1.56, 10.89], [12.02, 11.75, 3.82], [10.17, 12.71, 5.89], [3.34, 11.24, 9.08], [6.28, 13.86, 6.66], [3.89, 10.55, 0.79], [10.42, 11.67, 0.17], [3.95, 13.43, 2.89], [8.04, 7.77, 7.7], [2.79, 9.52, 12.23], [8.44, 1.56, 8.32], [8.11, 2.66, 3.95], [1.1, 2.98, 8.3], [5.45, 12.67, 13.36], [5.22, 6.24, 4.86], [7.65, 11.38, 0.74], [9.86, 4.06, 8.94], [8.79, 6.79, 3.26], [10.72, 0.27, 2.79], [7.79, 0.28, 2.3], [2.08, 6.77, 12.9], [7.45, 4.58, 1.88], [2.52, 13.77, 12.57]], "Se": [[12.12, 1.07, 0.68], [8.43, 1.73, 13.03], [0.69, 9.64, 7.32], [7.15, 10.54, 10.47], [10.3, 4.89, 12.46], [11.22, 6.53, 2.36], [0.2, 8.55, 3.6], [5.05, 4.55, 8.75], [12.22, 7.08, 10.55], [2.28, 7.0, 9.65], [9.11, 13.33, 9.69], [2.95, 1.12, 8.69], [12.83, 8.44, 13.84], [7.23, 10.44, 4.51], [13.02, 11.38, 11.42], [2.26, 7.04, 1.58], [13.42, 4.6, 0.23], [3.35, 9.72, 4.33], [13.52, 12.98, 7.61], [4.95, 2.34, 0.88], [0.42, 11.46, 1.42], [13.51, 5.52, 7.59], [10.86, 8.97, 5.42], [10.38, 10.32, 2.43], [9.64, 5.2, 5.25], [10.87, 10.18, 9.06], [5.57, 8.65, 1.49], [8.97, 7.67, 0.17], [1.27, 4.84, 4.37], [4.6, 5.76, 12.79]]}}, "density": {"method": "The volume that VASP's r²SCAN+rVV10 gave after the learned potential's quench.", "known_error": "It was about 4% under the measured density in 32 chalcogenide glasses and films.", "g_per_cm3": 5.36}, "thermal_conductivity": {"method": "Calculated by the harmonic theory of Allen and Feldman, in r²SCAN+rVV10 without spin, by our plane-wave PAW DFT code. That relaxed the cell's atoms again at its volume, to 0.003 eV/Å, and found its force constants by perturbation theory, at 300 eV and Γ. They were interpolated to 4×4×4 wavevectors. The long-ranged forces of the Born charges are left out in this cell, where the filled and empty levels at that k-point, which may be a defect's, lie within 0.5 eV, and the levels there are smeared by 0.05 eV. A mode's diffusivity sums its couplings to the others by the heat flux, and we gave that sum's delta function a Gaussian's standard deviation of 0.42 meV, which is four spacings of the lower half of the modes. The modes have Bose–Einstein statistics, and the structure is frozen at every temperature. Anharmonicity, the long free paths of sound waves, any electrons' heat and a film's interfaces are left out.", "known_error": "It usually reads low, and it failed its check on changes. For about 35 chalcogenide glasses and films at room temperature, it gave a median of about 0.75 of the measured value, and 0.6 to 1.15 for eight in ten. Most bulk selenides read about 0.7, as did Ge₂Sb₂Te₅, the best-measured film, while one laboratory's films and two Te-rich glasses mostly read high. It followed the changes among bulk Ge–Ga–Se glasses, but among like tellurides it did worse than assuming none. Other temperatures are unchecked, and many such glasses soften or crystallise below 600 K.", "at_300_k_w_per_m_k": 0.182, "along_x_y_and_z_at_300_k_w_per_m_k": [0.186, 0.178, 0.182], "by_temperature_w_per_m_k": {"100 K": 0.165, "150 K": 0.175, "200 K": 0.179, "250 K": 0.181, "300 K": 0.182, "400 K": 0.183, "500 K": 0.183, "600 K": 0.184}}, "run_times": ["r²SCAN+rVV10 relaxation, perturbation theory and Allen–Feldman sums in our DFT code (97 atoms): 772 s on 16 vCPUs (AMD EPYC)."]}